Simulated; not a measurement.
{"formula": "BaMg2PdZn", "space_group": "P4/mmm", "property": "orbital make-up of the electronic states", "method": {"name": "r²SCAN, with Löwdin's projections of the states", "program": "our DFT code", "known_error": "In our tests on 61 crystals, our DFT code and VASP agreed within 0.05 eV on a centre and 1 point on a share nine times in ten, but another choice of orbitals often changes a share by 10 to 60% of itself, and typically moves a centre by 0.1 eV, or by 0.3 for an early metal's d and 0.7 for a metal's p."}, "notes": ["Our DFT code projects the states on free atoms' orbitals, made orthogonal by Löwdin's method, and our own script averages over energy, so counts and shares are approximate.", "A shell's centre is the mean energy of the middle 80% of its filled states, over all its element's atoms, and its marks are the means around their 10% and 90% points. Its count includes its share of the bonds, so a formally empty shell has one too.", "In our tests against measurement (in arXiv:1505.05245 and arXiv:2007.11150), r²SCAN put the d states of Zn and Cd 1.6 to 3.2 eV too high.", "Energies are from the Fermi level, and states are counted down to −12 eV, or −17 for Ba 5p and Zn 3d. A shell may have gaps between its marks, so its centre is a mean and needn't be a level. Weight in a distant band can pull a mark far out, and the centre too.", "Densities of states are of both spins, and are converged to about 5%, except beside narrow peaks and in dips. Those at the Fermi level are averaged over about 0.1 eV, so beside a steep edge they take in its tail.", "The empty d shell of Ba is projected on for the shares, and not for the counts.", "The d shell of Ba is wide enough to take in part of the neighbours' states, so its weight at the Fermi level can be too high.", "These states are calculated without spin–orbit coupling, which would split Ba 5p."], "caution": "Some of these results are doubtful; see the notes after them.", "values": {"filled_shells": {"Ba 5p": {"electrons_per_atom": 6.0, "centre_eV": -14.21, "lower_mark_eV": -14.3, "upper_mark_eV": -14.1}, "Pd 4d": {"electrons_per_atom": 9.7, "centre_eV": -3.42, "lower_mark_eV": -3.9, "upper_mark_eV": -2.9}, "Zn 3d": {"electrons_per_atom": 10.0, "centre_eV": -6.99, "lower_mark_eV": -7.1, "upper_mark_eV": -6.9}}, "states_at_the_fermi_level_per_eV_per_atom": 0.52, "mean_states_per_eV_per_atom_in_ranges_from_the_fermi_level": {"−1.5 to 0 eV": 0.4, "−0.3 to 0 eV": 0.64, "0 to 0.3 eV": 0.45, "0 to 1.5 eV": 0.46}, "shares_at_the_fermi_level_percent": {"Ba 5d": 52, "Pd 4d": 4, "the rest": 44}, "states_at_the_fermi_level_per_eV_per_atom_of_its_element": {"Ba 5d": 1.36, "Pd 4d": 0.11, "Zn 3d": 0.005}}, "structure": {"cell": {"a": 5.078, "c": 5.028}, "sites": [["Ba", "1a", 0, 0, 0], ["Mg", "2e", 0, 0.5, 0.5], ["Pd", "1d", 0.5, 0.5, 0.5], ["Zn", "1c", 0.5, 0.5, 0]], "relaxed_in": "r²SCAN", "starting_structure": "a calculated one from the Alexandria database"}, "ground_state": {"method": "r²SCAN", "program": "our DFT code", "energy_above_hull_meV_per_atom": 85, "magnetic_order": "ferromagnetic"}, "notes_on_the_results": {"notes": ["Within 1.5 eV of the Fermi level the density of states, per eV and atom and averaged over about 0.1 eV, is highest (0.66) at −0.20 eV. It stays above half of that from −0.68 to +0.88 eV. Within 1.5 eV of the Fermi level it is lowest (0.27) at −1.30 eV.", "The rest of the states lies in shells that aren't named, such as most elements' outer s, or in no orbital, as between the atoms. At the Fermi level it is so large that the named shells are a poor description. Most metals' empty p shells aren't projected on, so their neighbours' counts and shares take in part of that weight.", "The remaining notes are on the crystal's structure and ground state.", "DFT often gives a metal weak moments that the real one lacks, so this one's may not be real."]}, "run_times": {"this_property": ["Our DFT code, r²SCAN single point with density of states, 2 runs (5 atoms, 7×7×7 k-mesh, 13×13×13 k-mesh for the density of states, spin-polarised): 25 to 26 s each on 16 vCPUs (Intel Xeon).", "Of these, the runs added for the analysis of the shells (methods run: r²SCAN) used 6.9 vCPU-minutes.", "Of these, the runs added for the analysis of the Fermi level (methods run: r²SCAN) used 6.7 vCPU-minutes.", "A calculation may also rest on runs that weren't added for it."]}}